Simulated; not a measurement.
{"reaction": "[In(H₂O)₆]³⁺ + CH₂N₅⁻ ⇌ [In(CH₃N₅)(OH)(H₂O)₄]²⁺ + H₂O", "what": "Binding of CH₂N₅⁻, to give In(III) with 1 × 5-aminotetrazolate, at a net charge of +2", "ligand": {"name": "5-aminotetrazolate", "as_a_neutral_molecule": "CH₃N₅", "SMILES_without_its_movable_protons,_and_with_its_donors_numbered": "Nc1[n-:1][n:2][n:3][n:4]1"}, "about": "An equilibrium in water at 25 °C and infinite dilution, of the sort that decides what wet etches, cleans and polishes dissolve and keep in solution. A complex here has one central atom, and is given in its lowest form found, with whatever number of bound waters that has. Ions and ligands are crossed to fill series, so many of these species would really precipitate, polymerise or react further, or form too slowly to be seen, and none of that is considered.", "series": ["Binding of CH₂N₅⁻, to give M(III) with 1 × 5-aminotetrazolate, at a net charge of +2", "Binding of L, with a charge of −1, to give In(III) with 1 × L, at a net charge of +2", "Binding of CH₂N₅⁻, to give In(III) with n × 5-aminotetrazolate, at a net charge of +3 − n"], "method": {"solvent": "There are two models of the water, both inside a continuum. The fuller one gives each solute 12 explicit outer waters, beyond any that are bound to its centre. The other has no outer waters. The continuum has no hydrogen bonds, and hydrates small or highly charged ions too weakly, so without outer waters a reaction that neutralises charge is often too favourable by many powers of ten.", "structures": "The learned potential OrbMol-v2, with a cheap continuum and corrections from DFT, searched the number of bound waters, the donors, the protons' places, the shape and the conformation. The lowest forms were then relaxed in B3LYP-D4 by PySCF, in C-PCM water with SMD's radii, with def2-SVP on H to F, def2-TZVP on heavier atoms (less the main groups' f functions), and diffuse functions on N, chalcogens and halogens. They were ranked by their free energy in ωB97M-V, the main method, less 8 kJ/mol for each bound water, which is our estimate of its gain from outer waters. The lowest was given outer waters, as were any close second and any likely form with one or two more bound waters, which may last only among outer ones. The lowest of those was then taken, by that method and the potential's vibrations, or by DFT's own where those were in doubt. It's used in every method. The model with no outer waters uses the form from which that cluster was begun, which needn't be its own lowest. Except under its clusters, a species is described below as it is with no outer waters.", "outer_waters": "The learned potential searched about 250 arrangements of the outer waters on that form, and B3LYP-D4 relaxed the whole of the likeliest cluster in which the solute keeps its protons and ligands. Its vibrations are from one-sided differences of DFT's forces, less the potential's estimate of their anharmonic error. A solute X has the chemical potential of X(H₂O)₁₂, less that of (H₂O)₁₂ at a twelfth of the liquid's concentration. One minimum so stands for the liquid's many arrangements. Bound waters may come off as it relaxes, which leaves more than 12 outer ones, and those further ones are subtracted at water's own chemical potential. The solute's conformation isn't searched again among the waters, so it may keep an inner hydrogen bond that they would really open. A free ligand, or an ion with only water's ligands, usually has the mean of two or three independent searches. Any CCSD(T) value with outer waters is ωB97M-V's, plus what CCSD(T) changes in the reaction without them, in which each proton is for this counted as H₃O⁺ less H₂O. There is none if a species has another form among the waters.", "free_energies": "All methods share the terms for nuclear motion: a rigid rotor with B3LYP-D4's unscaled harmonic vibrations, from differences of its forces, with Grimme's free-rotor entropy for modes under about 100 cm⁻¹. Small imaginary wavenumbers, which waters' nearly free turns often give, count as real. The terms include the spin's multiplicity and the symmetry number, which for a complex and its clusters is that of its donors on the nearest ideal polyhedron, halved if it's chiral and its ligand isn't. A linear complex has the whole molecule's, if that is larger. Other forms, conformers and orbital degeneracy aren't counted. Solutes are at 1 mol/L, and water is the pure liquid.", "energies": "Final energies are single points by PySCF, in the def2-TZVPD basis with density fitting, in SMD's continuum of water at 25 °C, with SMD18's radii for Br and I and at least 2 Å for each metal. Elements past Kr have def2's scalar-relativistic core potentials, and there is no other relativity, no spin–orbit coupling and no counterpoise correction. The second continuum is C-PCM, with 1.2 times the van der Waals radii (1.32 Å for H, and at least 2.4 Å for metals) and no surface tensions. The values in a vacuum are on the same structures. There most ions with two or more negative charges don't bind their last electrons, which only the basis holds in. CCSD(T) is a composite estimate of its basis limit in a vacuum, with ωB97M-V's solvation energy added: Hartree–Fock in quadruple zeta, MP2's correlation extrapolated from triple and quadruple zeta (both by PySCF), and Psi4's DLPNO-CCSD(T) less its local MP2 in triple zeta, with its normal cut-offs, but for a tight one on pairs and looser ones on triples. The bases are jun-cc-pV(n+d)Z for H, B to F and Al to Cl, cc-pwCVnZ for the d block, and aug-cc-pwCVnZ less its highest diffuse shell for the heavier p block, with core potentials from Cu on. The d block's outer cores and the heavier p block's d shells are correlated, and other cores are frozen. On 14 small reactions of ours, the local approximation was 0.014 eV (0.6% of their mean size) from canonical CCSD(T) on average, and at most 0.04 eV (3%), and bound every complex a little too weakly.", "water": "With outer waters, a water molecule's chemical potential is the step from (H₂O)₁₂ to (H₂O)₁₃, by the means of about 16 searches of each. Without them, it's that of one molecule in the continuum, at 55.34 mol/L.", "properties": "Charges, spins and Wiberg's bond orders are of ωB97M-V's orbitals in SMD, in intrinsic atomic orbitals that are built on the free atoms' Hartree–Fock orbitals. The frontier levels are that calculation's too, where the lowest empty one is often a diffuse state, and the dipole is about the centre of mass.", "tests": "Of 464 species that were searched again with twice the starts, 13 came out over 14 kJ/mol lower with outer waters, which is 2.5 powers of ten in a constant, and 13 as much higher. The largest fall was 25 kJ/mol. Of 925 searches of outer waters on ions that had several, 1 ended over 25 kJ/mol above their middle one, or the lower of two. Such a stray is left out, but wouldn't be noticed in a complex with a ligand, which nearly always has only one. In 189 reactions with no outer waters, ωB97M-V/def2-QZVPPD was 2.9 kJ/mol from the main method on average (4.2% of their free energies' mean size). In 189 reactions with no outer waters, ωB97M-V by Psi4 was 0.9 kJ/mol from the main method on average (1.3% of their free energies' mean size).", "runs": "The runs below include those on rival forms, whose warnings needn't apply to the forms that are used."}, "results": [{"model": "with 12 outer waters", "equation": "[In(H₂O)₆]³⁺ + CH₂N₅⁻ ⇌ [In(CH₃N₅)(OH)(H₂O)₄]²⁺ + H₂O", "known_error": "Against 553 binding constants that were measured, or follow from measured constants, ωB97M-V's values with 12 outer waters were 2.5 powers of ten off on average (50% of their mean size), with a mean error of +1.8. The other methods' average misses were: PBE0-D3(BJ) 3.3, r²SCAN-D4 2.9, CCSD(T) 2.5 (on 131). Between like-charged cases that differ only in the ion or the ligand, the 2741 changes were off by 67% of their measured mean size, and 92% of the 1754 of a power of ten or more had the right sign. Within one oxidation state, the 2708 changes were off by 67% of their measured mean size, and 92% of the 1736 of a power of ten or more had the right sign. The check of ωB97M-V, whose marks were 2 powers of ten, 50% and 85%, was missed. For the 270 with a ligand that we class, like this one, as binding by one donor, the mean error was +0.3, with a standard deviation of 1.9. For the 51 with this case's charges, the mean error was +0.3, with a standard deviation of 2.1. For the 17 with this ion, the mean error was +0.4, with a standard deviation of 2.4. Too few have this ligand to give an error for those.", "scatter": "Independent searches of one solute's outer waters scatter by about 6 kJ/mol, which here is a standard deviation of about 1.4 in the value.", "log₁₀ K of binding": {"ωB97M-V": 5.3, "PBE0-D3(BJ)": 5.7, "r²SCAN-D4": 6.0, "CCSD(T)": 4.6}, "agreement": "The 4 methods agree in sign, and span 1.4, or 26% of ωB97M-V's value. They share the structures and the model of the water, whose errors aren't in that spread."}, {"model": "with no outer waters", "equation": "[In(H₂O)₆]³⁺ + CH₂N₅⁻ ⇌ [In(CH₃N₅)(OH)(H₂O)₄]²⁺ + H₂O", "known_error": "Against 553 binding constants that were measured, or follow from measured constants, ωB97M-V's values with no outer waters were 9.3 powers of ten off on average (185% of their mean size), with a mean error of +9.3. The other methods' average misses were: PBE0-D3(BJ) 10.0, r²SCAN-D4 10.1, LC-ωPBE-D3(BJ) 10.4, CCSD(T) 9.1 (on 188). Between like-charged cases that differ only in the ion or the ligand, the 2741 changes were off by 121% of their measured mean size, and 93% of the 1754 of a power of ten or more had the right sign. Within one oxidation state, the 2708 changes were off by 120% of their measured mean size, and 93% of the 1736 of a power of ten or more had the right sign. The check of ωB97M-V, whose marks were 2 powers of ten, 50% and 85%, was missed. For the 270 with a ligand that we class, like this one, as binding by one donor, the mean error was +6.9, with a standard deviation of 5.1. For the 51 with this case's charges, the mean error was +10.5, with a standard deviation of 5.4. For the 17 with this ion, the mean error was +11.2, with a standard deviation of 5.1. Too few have this ligand to give an error for those.", "log₁₀ K of binding": {"ωB97M-V": 12.1, "PBE0-D3(BJ)": 13.8, "r²SCAN-D4": 13.5, "LC-ωPBE-D3(BJ)": 13.8, "CCSD(T)": 11.4}, "agreement": "The 5 methods agree in sign, and span 2.4, or 20% of ωB97M-V's value. They share the structures and the model of the water, whose errors aren't in that spread.", "in_another_continuum": {"ωB97M-V in C-PCM": 21.5}}], "free_energy's_parts_kJ_per_mol": {"ωB97M-V energy in a vacuum": -1414.3, "ωB97M-V SMD solvation": 1325.6, "B3LYP-D4 nuclear motion, with spin and symmetry": 19.7, "total with no outer waters": -68.9, "ωB97M-V change to the model with outer waters": 38.7, "total with 12 outer waters": -30.2}, "species": [{"species": "[In(H₂O)₆]³⁺", "spin": "singlet", "coordination_number": 6, "shape": "octahedral", "bonds_to_the_centre": [{"donor": "H₂O", "B3LYP-D4_lengths_Å": [2.191, 2.192, 2.193, 2.193, 2.197, 2.199], "ωB97M-V_bond_orders": [0.33, 0.33, 0.33, 0.33, 0.33, 0.33]}], "ωB97M-V_charges_e": {"In": 1.79, "H₂O, on average": 0.2}, "most_positive_proton": {"on": "O", "ωB97M-V_charge_e": 0.451, "B3LYP-D4_bond_length_Å": 0.974}, "ωB97M-V_levels_eV": {"highest filled": -13.05, "lowest empty": -0.287}, "ωB97M-V_dipole_D": 6.04, "ωB97M-V_SMD_solvation_energy_kJ_per_mol": -1974.4, "CCSD_T1_diagnostic": 0.0109, "B3LYP-D4_zero_point_energy_kJ_per_mol": 389.9, "symmetry_number": 24, "searched": {"relaxations by the learned potential": 264, "constitutions ranked by DFT": 9, "forms that DFT began to relax": 6}, "other_forms": [{"form": "[In(H₂O)₇]³⁺", "spin": "singlet", "shape": "capped trigonal prismatic", "donors": {"H₂O": 7}, "free_energy_above_it_with_no_outer_waters_kJ_per_mol": {"ωB97M-V": 15.3, "PBE0-D3(BJ)": 21.7, "r²SCAN-D4": 11.4, "LC-ωPBE-D3(BJ)": 23.9}}, {"form": "[In(H₂O)₈]³⁺", "spin": "singlet", "shape": "square antiprismatic", "donors": {"H₂O": 8}, "free_energy_above_it_with_no_outer_waters_kJ_per_mol": {"ωB97M-V": 23.5, "PBE0-D3(BJ)": 35.5, "r²SCAN-D4": 18.6, "LC-ωPBE-D3(BJ)": 40.1}}], "forms_compared_with_outer_waters": {"about": "Each is from its own search, and as DFT left it. Their free energies are by ωB97M-V and the learned potential's vibrations, and are unsure by about 10 kJ/mol. ", "forms": [{"form": "[In(H₂O)₆]³⁺", "spin": "singlet", "shape": "octahedral", "donors": {"H₂O": 6}, "free_energy_kJ_per_mol": 0}, {"form": "[In(H₂O)₈]³⁺", "spin": "singlet", "shape": "dodecahedral", "donors": {"H₂O": 8}}]}, "its_clusters_with_outer_waters": [{"hydrogen_bonds_given_to_the_outer_waters": 12, "hydrogen_bonds_taken_from_them": 3, "ωB97M-V_charge_on_them_e": 0.91, "B3LYP-D4_bonds_to_the_centre_Å": {"H₂O": [2.196, 2.199, 2.2, 2.203, 2.204, 2.215]}, "ωB97M-V_chemical_potential_less_that_with_no_outer_waters_kJ_per_mol": -68.6}, {"hydrogen_bonds_given_to_the_outer_waters": 12, "hydrogen_bonds_taken_from_them": 2, "ωB97M-V_charge_on_them_e": 0.98, "B3LYP-D4_bonds_to_the_centre_Å": {"H₂O": [2.168, 2.185, 2.198, 2.198, 2.219, 2.233]}, "ωB97M-V_chemical_potential_less_that_with_no_outer_waters_kJ_per_mol": -74.7}]}, {"species": "CH₂N₅⁻", "spin": "singlet", "most_positive_proton": {"on": "N", "ωB97M-V_charge_e": 0.323, "B3LYP-D4_bond_length_Å": 1.018}, "ωB97M-V_most_negative_donor's_charge_e": -0.46, "ωB97M-V_levels_eV": {"highest filled": -8.246, "lowest empty": 1.527}, "ωB97M-V_dipole_D": 6.86, "ωB97M-V_SMD_solvation_energy_kJ_per_mol": -283.6, "CCSD_T1_diagnostic": 0.0136, "B3LYP-D4_zero_point_energy_kJ_per_mol": 131.9, "symmetry_number": 1, "searched": {"relaxations by the learned potential": 176, "constitutions ranked by DFT": 1, "forms that DFT began to relax": 3}, "its_clusters_with_outer_waters": [{"hydrogen_bonds_given_to_the_outer_waters": 1, "hydrogen_bonds_taken_from_them": 5, "ωB97M-V_charge_on_them_e": -0.41, "ωB97M-V_chemical_potential_less_that_with_no_outer_waters_kJ_per_mol": 4.0}, {"hydrogen_bonds_given_to_the_outer_waters": 1, "hydrogen_bonds_taken_from_them": 6, "ωB97M-V_charge_on_them_e": -0.39, "ωB97M-V_chemical_potential_less_that_with_no_outer_waters_kJ_per_mol": 0.6}, {"hydrogen_bonds_given_to_the_outer_waters": 2, "hydrogen_bonds_taken_from_them": 6, "ωB97M-V_charge_on_them_e": -0.38, "ωB97M-V_chemical_potential_less_that_with_no_outer_waters_kJ_per_mol": 3.7}]}, {"species": "[In(CH₃N₅)(OH)(H₂O)₄]²⁺", "spin": "singlet", "coordination_number": 6, "shape": "octahedral", "opposite_each_other": ["H₂O and H₂O", "H₂O and OH", "H₂O and ring N (like atom 1) of CH₃N₅"], "bonds_to_the_centre": [{"donor": "ring N (like atom 1) of CH₃N₅", "B3LYP-D4_lengths_Å": [2.227], "ωB97M-V_bond_orders": [0.38]}, {"donor": "OH", "B3LYP-D4_lengths_Å": [2.064], "ωB97M-V_bond_orders": [0.56]}, {"donor": "H₂O", "B3LYP-D4_lengths_Å": [2.244, 2.248, 2.251, 2.251], "ωB97M-V_bond_orders": [0.29, 0.29, 0.28, 0.28]}], "ωB97M-V_charges_e": {"In": 1.64, "CH₃N₅": 0.25, "H₂O, on average": 0.17, "OH": -0.58}, "the_ligands'_movable_protons_are_on": {"ring N (like atom 1)": 1}, "most_positive_proton": {"on": "O", "ωB97M-V_charge_e": 0.443, "B3LYP-D4_bond_length_Å": 0.974}, "ωB97M-V_levels_eV": {"highest filled": -9.763, "lowest empty": 0.042}, "ωB97M-V_dipole_D": 9.35, "ωB97M-V_SMD_solvation_energy_kJ_per_mol": -901.5, "CCSD_T1_diagnostic": 0.0134, "B3LYP-D4_zero_point_energy_kJ_per_mol": 463.8, "symmetry_number": 1, "searched": {"relaxations by the learned potential": 660, "constitutions ranked by DFT": 78, "forms that DFT began to relax": 18}, "other_forms": [{"form": "[In(CH₃N₅)(OH)(H₂O)₅]²⁺", "spin": "singlet", "shape": "pentagonal bipyramidal", "donors": {"ring N (like atom 1) of CH₃N₅": 1, "H₂O": 5, "OH": 1}, "the_ligands'_movable_protons_are_on": {"ring N (like atom 1)": 1}, "free_energy_above_it_with_no_outer_waters_kJ_per_mol": {"ωB97M-V": 21.8, "PBE0-D3(BJ)": 27.5, "r²SCAN-D4": 20.9, "LC-ωPBE-D3(BJ)": 29.3}}], "B3LYP-D4_harmonic_wavenumbers_cm⁻¹": "34 39 62 67 75 94 99 103 122 124 130 133 135 145 174 199 203 231 290 292 317 323 336 361 454 460 464 480 508 538 577 616 632 640 666 689 708 756 770 798 1049 1067 1093 1138 1195 1349 1472 1489 1558 1578 1579 1580 1588 1706 3246 3575 3636 3646 3720 3728 3730 3775 3795 3801 3802 3805", "B3LYP-D4_atoms_Å": "In 0.000 0.000 0.000; N 3.014 0.983 -1.687; C 2.887 1.416 -0.441; N 1.840 1.196 0.378; N 2.105 1.804 1.558; N 3.237 2.381 1.516; N 3.751 2.160 0.284; H 3.843 1.200 -2.230; H 2.237 0.421 -2.073; O -0.415 0.473 2.158; O 0.537 -0.309 -1.969; O -1.972 -1.065 0.117; O 0.931 -1.855 0.870; O -1.197 1.854 -0.446; H 4.663 2.532 0.015; H -1.282 0.880 2.327; H 0.252 1.096 2.510; H 0.343 -1.216 -2.251; H -2.482 -1.032 -0.711; H -1.896 -2.009 0.343; H 0.490 -2.209 1.662; H 1.001 -2.600 0.248; H -1.985 1.988 0.109; H -1.506 1.916 -1.366", "forms_compared_with_outer_waters": {"about": "Each is from its own search, and as DFT left it. Their free energies are by ωB97M-V and the learned potential's vibrations, and are unsure by about 10 kJ/mol. ", "forms": [{"form": "[In(CH₃N₅)(OH)(H₂O)₄]²⁺", "spin": "singlet", "shape": "octahedral", "donors": {"ring N (like atom 1) of CH₃N₅": 1, "H₂O": 4, "OH": 1}, "the_ligands'_movable_protons_are_on": {"ring N (like atom 1)": 1}, "free_energy_kJ_per_mol": 0}, {"form": "[In(CH₃N₅)(OH)(H₂O)₅]²⁺", "spin": "singlet", "shape": "pentagonal bipyramidal", "donors": {"ring N (like atom 1) of CH₃N₅": 1, "H₂O": 5, "OH": 1}, "the_ligands'_movable_protons_are_on": {"ring N (like atom 1)": 1}, "free_energy_kJ_per_mol": 29}]}, "its_clusters_with_outer_waters": [{"hydrogen_bonds_given_to_the_outer_waters": 10, "hydrogen_bonds_taken_from_them": 3, "ωB97M-V_charge_on_them_e": 0.58, "B3LYP-D4_bonds_to_the_centre_Å": {"ring N (like atom 1) of CH₃N₅": [2.264], "OH": [2.106], "H₂O": [2.192, 2.221, 2.24, 2.27]}, "ωB97M-V_chemical_potential_less_that_with_no_outer_waters_kJ_per_mol": -39.3}], "the_first_cluster's_B3LYP-D4_atoms_Å": "In 0.000 0.000 0.000; N 3.027 0.323 -1.863; C 2.999 1.029 -0.736; N 1.981 1.086 0.148; N 2.376 1.905 1.149; N 3.555 2.341 0.937; N 3.974 1.812 -0.230; H 3.802 0.434 -2.509; H 2.130 -0.103 -2.161; O -0.527 0.174 2.121; O 0.390 -0.513 -2.006; O -2.111 -0.816 -0.172; O 0.981 -1.920 0.608; O -0.963 1.961 -0.398; H 4.923 2.030 -0.624; H -0.367 -0.670 2.621; H -0.125 0.939 2.628; H 0.317 -1.481 -2.071; H -2.574 -0.312 -0.891; H -2.193 -1.790 -0.366; H 0.642 -2.243 1.484; H 0.781 -2.617 -0.074; H -1.261 2.458 0.418; H -1.771 1.819 -0.950; O -3.710 -0.764 2.077; H -3.167 -0.694 1.255; H -4.626 -0.847 1.767; O -1.730 3.267 1.798; H -2.091 4.156 1.662; H -2.430 2.753 2.286; O 6.458 2.413 -1.216; H 6.445 2.789 -2.111; H 7.046 1.643 -1.281; O -2.959 0.979 -1.976; H -3.837 1.285 -2.248; H -2.419 0.845 -2.803; O 0.193 -3.488 -1.410; H -0.723 -3.650 -1.082; H 0.570 -4.360 -1.597; O -2.316 -3.487 -0.327; H -2.463 -3.585 0.647; H -3.096 -3.868 -0.758; O -1.129 0.569 -3.873; H -0.527 0.126 -3.198; H -1.303 -0.105 -4.547; O -3.550 1.792 3.144; H -3.282 1.708 4.072; H -3.592 0.866 2.804; O -0.142 -2.326 3.003; H -1.011 -2.782 2.913; H 0.285 -2.644 3.833; O 0.489 2.370 3.199; H -0.216 2.902 2.767; H 1.228 2.355 2.548; O -2.632 -3.299 2.384; H -3.141 -3.921 2.926; H -3.129 -2.445 2.402; O 1.155 -3.127 5.284; H 0.665 -2.939 6.101; H 1.326 -4.082 5.319"}], "run_times": ["a search by a learned potential (OrbMol-v2, with a cheap continuum), with single points by B3LYP-D4 in C-PCM water in PySCF, 3 runs (3 to 25 atoms): 18 to 179 s each on 8 vCPUs (AMD EPYC).", "relaxation of the likeliest forms by B3LYP-D4 in C-PCM water, in PySCF, 5 runs (19 to 27 atoms): 99 to 876 s each on 8 vCPUs (AMD EPYC, Intel Xeon).", "a search by a learned potential (OrbMol-v2, with a cheap continuum), with single points and forces by B3LYP-D4 in C-PCM water in PySCF (25 atoms): 411 s on 8 vCPUs (AMD EPYC).", "relaxation of the likeliest forms by B3LYP-D4 in C-PCM water, in PySCF, 2 runs (3 to 8 atoms): 17 to 67 s each on 4 vCPUs (AMD EPYC).", "vibrations by B3LYP-D4 in C-PCM water, in PySCF, 2 runs (3 to 8 atoms): 5 to 66 s each on 4 vCPUs (AMD EPYC).", "def2-TZVPD single points in PySCF, in four functionals in SMD water, and in ωB97M-V also in C-PCM and a vacuum, 11 runs (3 to 25 atoms): 11 to 1,237 s each on 4 vCPUs (AMD EPYC, Intel Xeon).", "vibrations by B3LYP-D4 in C-PCM water, in PySCF, 5 runs (19 to 27 atoms): 238 to 1,172 s each on 16 vCPUs (AMD EPYC, Intel Xeon).", "a search of outer waters by a learned potential (OrbMol-v2, with a cheap continuum), 9 runs (44 to 63 atoms): 732 to 1,589 s each on 32 vCPUs (AMD EPYC, Intel Xeon).", "relaxation with outer waters by B3LYP-D4 in C-PCM water, in PySCF, 8 runs (44 to 61 atoms): 413 to 1,228 s each on 16 vCPUs (AMD EPYC, Intel Xeon).", "def2-TZVPD single points in PySCF, in three functionals in SMD water, 5 runs (44 to 55 atoms): 691 to 1,727 s each on 16 vCPUs (AMD EPYC, Intel Xeon).", "def2-TZVPD single points in PySCF, in three functionals in SMD water, 4 runs (60 to 63 atoms): 846 to 1,162 s each on 32 vCPUs (AMD EPYC, Intel Xeon).", "vibrations with outer waters by B3LYP-D4 in C-PCM water, in PySCF, 10 runs (44 to 60 atoms): 1,327 to 2,524 s each on 32 vCPUs (AMD EPYC, Intel Xeon).", "a search by a learned potential (OrbMol-v2, with a cheap continuum), with single points by B3LYP-D4 in C-PCM water in PySCF (27 atoms): 307 s on 16 vCPUs (Intel Xeon).", "a search by a learned potential (OrbMol-v2, with a cheap continuum), with single points and forces by B3LYP-D4 in C-PCM water in PySCF, 2 runs (27 atoms): 622 to 776 s each on 16 vCPUs (AMD EPYC, Intel Xeon).", "def2-TZVPD single points in PySCF, in four functionals in SMD water, and in ωB97M-V also in C-PCM and a vacuum, 4 runs (27 atoms): 592 to 668 s each on 8 vCPUs (AMD EPYC).", "relaxation with outer waters by B3LYP-D4 in C-PCM water, in PySCF (63 atoms): 1,442 s on 32 vCPUs (Intel Xeon)."]}